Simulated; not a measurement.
{"series": "A film of polar (Pca2₁) HfO₂, at the polar bulk's lattice, between Re(0001) electrodes", "what_changes": "the film's orientation", "about": "These values are gathered from the members' own records, and the series may have further members that aren't given here. A pair of members is compared in the methods that have both. The methods disagree on it if two put it in opposite orders, each by more than any stated margin, and it's otherwise too close to tell if one is within that margin. Signs are counted likewise. A percentage is null where the mean size is within the margin. Agreement between methods doesn't show that they're right.", "quantities": [{"quantity": "the electron barrier at the top electrode, with the polarisation pointing towards it, with HSE06's band edges, in eV", "methods_and_checks": ["Each is a shorted, periodic stack at 0 K, relaxed in r²SCAN+rVV10 in VASP from one domain, with interfaces that the learned potential PET-MAD proposed. The other methods are single points on that structure. The electrodes are strained onto the film, by amounts and in cells that can differ between members. An alloy is one ordered arrangement. A stack with an electrode of pure Fe, Co or Ni has collinear spin, and any other has no spin, even if it's magnetic. A barrier is the distance from the Fermi level to the film's band edge, extrapolated to its outermost cations along the straight line of the electrostatic potential at its middle's atoms, whose slope is the field. In a polar (001) fluorite that line is fitted with a tail from each face, which falls to 31% a plane, so its field is the one that the middle would have without the faces' distortions. The values with HSE06's edges are r²SCAN+rVV10's, moved by HSE06's shift of the edge in the film's bulk, so for one bulk their changes are r²SCAN+rVV10's own. These ideal interfaces miss our marks against measured ones, which are rough, oxidised and full of defects. Our 52 barriers with HSE06's edges are a mean of 0.6 eV (28%) off, counting three that we couldn't calculate as wholly wrong, and their changes between electrodes 0.47 eV (94%), with 71% of signs right. In GaN the Fermi level always came out too near the valence band, by up to 1.2 eV. In our own tests, HSE06 in the whole stack differed from its edges alone by a mean of 0.15 eV, and by up to 0.7 (25%). An electrode twice as thick moved two stacks' barriers by up to 0.07 eV (3%), and Quantum ESPRESSO matched VASP's PBEsol barriers to a mean of 0.01 eV (under 1%). Faces of nearly the same energy can have very different barriers, and the search can miss a lower one. Between HfO₂, Hf₀.₅Zr₀.₅O₂ and ZrO₂ on one electrode, beyond the usual shift between those films, 30% of the barriers differed by over 0.25 eV (14% of their mean), and the worst by 2.5 eV, which can reverse the change on switching. So such a difference may come from the face that was found, and not from the film or electrode."], "members": [{"member": "(001), 8 cation planes thick", "note": "Its cell has 26 Å², with an electrode strained by up to 5%.", "HSE06's edges on r²SCAN+rVV10's line-up": 3.24}, {"member": "(111), 6 cation planes thick", "note": "Its cell has 45 Å², with an electrode strained by up to 3%.", "HSE06's edges on r²SCAN+rVV10's line-up": 2.54}]}, {"quantity": "the electron barrier at the top electrode, with the polarisation pointing towards it, in eV", "methods_and_checks": ["Each is a shorted, periodic stack at 0 K, relaxed in r²SCAN+rVV10 in VASP from one domain, with interfaces that the learned potential PET-MAD proposed. The other methods are single points on that structure. The electrodes are strained onto the film, by amounts and in cells that can differ between members. An alloy is one ordered arrangement. A stack with an electrode of pure Fe, Co or Ni has collinear spin, and any other has no spin, even if it's magnetic. A barrier is the distance from the Fermi level to the film's band edge, extrapolated to its outermost cations along the straight line of the electrostatic potential at its middle's atoms, whose slope is the field. In a polar (001) fluorite that line is fitted with a tail from each face, which falls to 31% a plane, so its field is the one that the middle would have without the faces' distortions. These ideal interfaces miss our marks against measured ones, which are rough, oxidised and full of defects. Our 52 barriers with HSE06's edges are a mean of 0.6 eV (28%) off, counting three that we couldn't calculate as wholly wrong, and their changes between electrodes 0.47 eV (94%), with 71% of signs right. In GaN the Fermi level always came out too near the valence band, by up to 1.2 eV. In our own tests, HSE06 in the whole stack differed from its edges alone by a mean of 0.15 eV, and by up to 0.7 (25%). An electrode twice as thick moved two stacks' barriers by up to 0.07 eV (3%), and Quantum ESPRESSO matched VASP's PBEsol barriers to a mean of 0.01 eV (under 1%). Faces of nearly the same energy can have very different barriers, and the search can miss a lower one. Between HfO₂, Hf₀.₅Zr₀.₅O₂ and ZrO₂ on one electrode, beyond the usual shift between those films, 30% of the barriers differed by over 0.25 eV (14% of their mean), and the worst by 2.5 eV, which can reverse the change on switching. So such a difference may come from the face that was found, and not from the film or electrode."], "members": [{"member": "(001), 8 cation planes thick", "note": "Its cell has 26 Å², with an electrode strained by up to 5%.", "r²SCAN+rVV10": 2.82, "PBEsol": 2.51, "LDA": 2.41, "RPBE": 2.64, "TASK": 3.36}, {"member": "(111), 6 cation planes thick", "note": "Its cell has 45 Å², with an electrode strained by up to 3%.", "r²SCAN+rVV10": 2.11, "PBEsol": 1.83, "LDA": 1.74, "RPBE": 1.96}], "agreement": {"margin": 0.05, "all methods": {"on_each_member's_sign": {"agree": 2, "disagree": 0}, "on_each_pair's_order": {"agree": 1, "disagree": 0}}, "PBEsol against r²SCAN+rVV10": {"on_each_member's_sign": {"agree": 2, "disagree": 0}, "on_each_pair's_order": {"agree": 1, "disagree": 0}, "mean_difference": -0.295, "mean_absolute_difference_as_percent_of_the_mean_size": 12.0, "mean_absolute_difference_in_changes_between_members_as_percent_of_their_mean_size": 4.2}, "LDA against r²SCAN+rVV10": {"on_each_member's_sign": {"agree": 2, "disagree": 0}, "on_each_pair's_order": {"agree": 1, "disagree": 0}, "mean_difference": -0.39, "mean_absolute_difference_as_percent_of_the_mean_size": 15.8, "mean_absolute_difference_in_changes_between_members_as_percent_of_their_mean_size": 5.6}, "RPBE against r²SCAN+rVV10": {"on_each_member's_sign": {"agree": 2, "disagree": 0}, "on_each_pair's_order": {"agree": 1, "disagree": 0}, "mean_difference": -0.165, "mean_absolute_difference_as_percent_of_the_mean_size": 6.7, "mean_absolute_difference_in_changes_between_members_as_percent_of_their_mean_size": 4.2}}}, {"quantity": "the electron barrier at the top electrode, with the polarisation pointing away from it, with HSE06's band edges, in eV", "methods_and_checks": ["Each is a shorted, periodic stack at 0 K, relaxed in r²SCAN+rVV10 in VASP from one domain, with interfaces that the learned potential PET-MAD proposed. The other methods are single points on that structure. The electrodes are strained onto the film, by amounts and in cells that can differ between members. An alloy is one ordered arrangement. A stack with an electrode of pure Fe, Co or Ni has collinear spin, and any other has no spin, even if it's magnetic. A barrier is the distance from the Fermi level to the film's band edge, extrapolated to its outermost cations along the straight line of the electrostatic potential at its middle's atoms, whose slope is the field. In a polar (001) fluorite that line is fitted with a tail from each face, which falls to 31% a plane, so its field is the one that the middle would have without the faces' distortions. The values with HSE06's edges are r²SCAN+rVV10's, moved by HSE06's shift of the edge in the film's bulk, so for one bulk their changes are r²SCAN+rVV10's own. These ideal interfaces miss our marks against measured ones, which are rough, oxidised and full of defects. Our 52 barriers with HSE06's edges are a mean of 0.6 eV (28%) off, counting three that we couldn't calculate as wholly wrong, and their changes between electrodes 0.47 eV (94%), with 71% of signs right. In GaN the Fermi level always came out too near the valence band, by up to 1.2 eV. In our own tests, HSE06 in the whole stack differed from its edges alone by a mean of 0.15 eV, and by up to 0.7 (25%). An electrode twice as thick moved two stacks' barriers by up to 0.07 eV (3%), and Quantum ESPRESSO matched VASP's PBEsol barriers to a mean of 0.01 eV (under 1%). Faces of nearly the same energy can have very different barriers, and the search can miss a lower one. Between HfO₂, Hf₀.₅Zr₀.₅O₂ and ZrO₂ on one electrode, beyond the usual shift between those films, 30% of the barriers differed by over 0.25 eV (14% of their mean), and the worst by 2.5 eV, which can reverse the change on switching. So such a difference may come from the face that was found, and not from the film or electrode."], "members": [{"member": "(001), 8 cation planes thick", "note": "Its cell has 26 Å², with an electrode strained by up to 5%.", "HSE06's edges on r²SCAN+rVV10's line-up": 1.89}, {"member": "(111), 6 cation planes thick", "note": "Its cell has 45 Å², with an electrode strained by up to 3%.", "HSE06's edges on r²SCAN+rVV10's line-up": 2.34}]}, {"quantity": "the electron barrier at the top electrode, with the polarisation pointing away from it, in eV", "methods_and_checks": ["Each is a shorted, periodic stack at 0 K, relaxed in r²SCAN+rVV10 in VASP from one domain, with interfaces that the learned potential PET-MAD proposed. The other methods are single points on that structure. The electrodes are strained onto the film, by amounts and in cells that can differ between members. An alloy is one ordered arrangement. A stack with an electrode of pure Fe, Co or Ni has collinear spin, and any other has no spin, even if it's magnetic. A barrier is the distance from the Fermi level to the film's band edge, extrapolated to its outermost cations along the straight line of the electrostatic potential at its middle's atoms, whose slope is the field. In a polar (001) fluorite that line is fitted with a tail from each face, which falls to 31% a plane, so its field is the one that the middle would have without the faces' distortions. These ideal interfaces miss our marks against measured ones, which are rough, oxidised and full of defects. Our 52 barriers with HSE06's edges are a mean of 0.6 eV (28%) off, counting three that we couldn't calculate as wholly wrong, and their changes between electrodes 0.47 eV (94%), with 71% of signs right. In GaN the Fermi level always came out too near the valence band, by up to 1.2 eV. In our own tests, HSE06 in the whole stack differed from its edges alone by a mean of 0.15 eV, and by up to 0.7 (25%). An electrode twice as thick moved two stacks' barriers by up to 0.07 eV (3%), and Quantum ESPRESSO matched VASP's PBEsol barriers to a mean of 0.01 eV (under 1%). Faces of nearly the same energy can have very different barriers, and the search can miss a lower one. Between HfO₂, Hf₀.₅Zr₀.₅O₂ and ZrO₂ on one electrode, beyond the usual shift between those films, 30% of the barriers differed by over 0.25 eV (14% of their mean), and the worst by 2.5 eV, which can reverse the change on switching. So such a difference may come from the face that was found, and not from the film or electrode."], "members": [{"member": "(001), 8 cation planes thick", "note": "Its cell has 26 Å², with an electrode strained by up to 5%.", "r²SCAN+rVV10": 1.47, "PBEsol": 1.25, "LDA": 1.18, "RPBE": 1.36, "TASK": 1.91}, {"member": "(111), 6 cation planes thick", "note": "Its cell has 45 Å², with an electrode strained by up to 3%.", "r²SCAN+rVV10": 1.92, "PBEsol": 1.65, "LDA": 1.57, "RPBE": 1.78}], "agreement": {"margin": 0.05, "all methods": {"on_each_member's_sign": {"agree": 2, "disagree": 0}, "on_each_pair's_order": {"agree": 1, "disagree": 0}}, "PBEsol against r²SCAN+rVV10": {"on_each_member's_sign": {"agree": 2, "disagree": 0}, "on_each_pair's_order": {"agree": 1, "disagree": 0}, "mean_difference": -0.245, "mean_absolute_difference_as_percent_of_the_mean_size": 14.5, "mean_absolute_difference_in_changes_between_members_as_percent_of_their_mean_size": 11.1}, "LDA against r²SCAN+rVV10": {"on_each_member's_sign": {"agree": 2, "disagree": 0}, "on_each_pair's_order": {"agree": 1, "disagree": 0}, "mean_difference": -0.32, "mean_absolute_difference_as_percent_of_the_mean_size": 18.9, "mean_absolute_difference_in_changes_between_members_as_percent_of_their_mean_size": 13.3}, "RPBE against r²SCAN+rVV10": {"on_each_member's_sign": {"agree": 2, "disagree": 0}, "on_each_pair's_order": {"agree": 1, "disagree": 0}, "mean_difference": -0.125, "mean_absolute_difference_as_percent_of_the_mean_size": 7.4, "mean_absolute_difference_in_changes_between_members_as_percent_of_their_mean_size": 6.7}}}, {"quantity": "the upward polarisation in the film's middle, as a share of the bulk's at the same strain, after relaxing from the upward state", "methods_and_checks": ["Each is a shorted, periodic stack at 0 K, relaxed in r²SCAN+rVV10 in VASP from one domain, with interfaces that the learned potential PET-MAD proposed. The other methods are single points on that structure. The electrodes are strained onto the film, by amounts and in cells that can differ between members. An alloy is one ordered arrangement. A stack with an electrode of pure Fe, Co or Ni has collinear spin, and any other has no spin, even if it's magnetic. The barriers' changes on switching also miss our mark. Eight are a mean of 0.7 eV (130%) from measured ones, which is worse than guessing no change. SrRuO₃'s screening length on BaTiO₃ is 2.1 and 3.4 times two measured ones. An electrode twice as thick moved two stacks' changes by 0.05 eV (14 and 10%). Faces of nearly the same energy can have very different barriers, and the search can miss a lower one. Between HfO₂, Hf₀.₅Zr₀.₅O₂ and ZrO₂ on one electrode, beyond the usual shift between those films, 30% of the barriers differed by over 0.25 eV (14% of their mean), and the worst by 2.5 eV, which can reverse the change on switching. So such a difference may come from the face that was found, and not from the film or electrode."], "members": [{"member": "(001), 8 cation planes thick", "note": "Its cell has 26 Å², with an electrode strained by up to 5%.", "r²SCAN+rVV10": 1.19}, {"member": "(111), 6 cation planes thick", "note": "Its cell has 45 Å², with an electrode strained by up to 3%.", "r²SCAN+rVV10": 1.07}]}, {"quantity": "the top electrode's electron barrier with the polarisation pointing away from it, less that with it pointing towards it, in eV", "methods_and_checks": ["Each is a shorted, periodic stack at 0 K, relaxed in r²SCAN+rVV10 in VASP from one domain, with interfaces that the learned potential PET-MAD proposed. The other methods are single points on that structure. The electrodes are strained onto the film, by amounts and in cells that can differ between members. An alloy is one ordered arrangement. A stack with an electrode of pure Fe, Co or Ni has collinear spin, and any other has no spin, even if it's magnetic. A barrier is the distance from the Fermi level to the film's band edge, extrapolated to its outermost cations along the straight line of the electrostatic potential at its middle's atoms, whose slope is the field. In a polar (001) fluorite that line is fitted with a tail from each face, which falls to 31% a plane, so its field is the one that the middle would have without the faces' distortions. A cubic electrode on a perovskite starts from one registry in both polarities, and otherwise each polarity has its own lowest interfaces. A change in their bonding can outweigh the imperfect screening, and reverse the sign. The barriers' changes on switching also miss our mark. Eight are a mean of 0.7 eV (130%) from measured ones, which is worse than guessing no change. SrRuO₃'s screening length on BaTiO₃ is 2.1 and 3.4 times two measured ones. An electrode twice as thick moved two stacks' changes by 0.05 eV (14 and 10%). Faces of nearly the same energy can have very different barriers, and the search can miss a lower one. Between HfO₂, Hf₀.₅Zr₀.₅O₂ and ZrO₂ on one electrode, beyond the usual shift between those films, 30% of the barriers differed by over 0.25 eV (14% of their mean), and the worst by 2.5 eV, which can reverse the change on switching. So such a difference may come from the face that was found, and not from the film or electrode."], "members": [{"member": "(001), 8 cation planes thick", "note": "Its cell has 26 Å², with an electrode strained by up to 5%.", "r²SCAN+rVV10": -1.35, "PBEsol": -1.26, "LDA": -1.23, "RPBE": -1.28, "TASK": -1.44}, {"member": "(111), 6 cation planes thick", "note": "Its cell has 45 Å², with an electrode strained by up to 3%.", "r²SCAN+rVV10": -0.19, "PBEsol": -0.18, "LDA": -0.17, "RPBE": -0.18}], "agreement": {"margin": 0.05, "all methods": {"on_each_member's_sign": {"agree": 2, "disagree": 0}, "on_each_pair's_order": {"agree": 1, "disagree": 0}}, "PBEsol against r²SCAN+rVV10": {"on_each_member's_sign": {"agree": 2, "disagree": 0}, "on_each_pair's_order": {"agree": 1, "disagree": 0}, "mean_difference": 0.05, "mean_absolute_difference_as_percent_of_the_mean_size": 6.5, "mean_absolute_difference_in_changes_between_members_as_percent_of_their_mean_size": 6.9}, "LDA against r²SCAN+rVV10": {"on_each_member's_sign": {"agree": 2, "disagree": 0}, "on_each_pair's_order": {"agree": 1, "disagree": 0}, "mean_difference": 0.07, "mean_absolute_difference_as_percent_of_the_mean_size": 9.1, "mean_absolute_difference_in_changes_between_members_as_percent_of_their_mean_size": 8.6}, "RPBE against r²SCAN+rVV10": {"on_each_member's_sign": {"agree": 2, "disagree": 0}, "on_each_pair's_order": {"agree": 1, "disagree": 0}, "mean_difference": 0.04, "mean_absolute_difference_as_percent_of_the_mean_size": 5.2, "mean_absolute_difference_in_changes_between_members_as_percent_of_their_mean_size": 5.2}}}, {"quantity": "the top electrode's effective screening length, in Å", "methods_and_checks": ["Each is a shorted, periodic stack at 0 K, relaxed in r²SCAN+rVV10 in VASP from one domain, with interfaces that the learned potential PET-MAD proposed. The other methods are single points on that structure. The electrodes are strained onto the film, by amounts and in cells that can differ between members. An alloy is one ordered arrangement. A stack with an electrode of pure Fe, Co or Ni has collinear spin, and any other has no spin, even if it's magnetic. A barrier is the distance from the Fermi level to the film's band edge, extrapolated to its outermost cations along the straight line of the electrostatic potential at its middle's atoms, whose slope is the field. In a polar (001) fluorite that line is fitted with a tail from each face, which falls to 31% a plane, so its field is the one that the middle would have without the faces' distortions. The effective screening length is ε₀ times the barrier's change on switching, over the displacement field's. A cubic electrode on a perovskite starts from one registry in both polarities, and otherwise each polarity has its own lowest interfaces. A change in their bonding can outweigh the imperfect screening, and reverse the sign. The barriers' changes on switching also miss our mark. Eight are a mean of 0.7 eV (130%) from measured ones, which is worse than guessing no change. SrRuO₃'s screening length on BaTiO₃ is 2.1 and 3.4 times two measured ones. An electrode twice as thick moved two stacks' changes by 0.05 eV (14 and 10%). Faces of nearly the same energy can have very different barriers, and the search can miss a lower one. Between HfO₂, Hf₀.₅Zr₀.₅O₂ and ZrO₂ on one electrode, beyond the usual shift between those films, 30% of the barriers differed by over 0.25 eV (14% of their mean), and the worst by 2.5 eV, which can reverse the change on switching. So such a difference may come from the face that was found, and not from the film or electrode."], "members": [{"member": "(001), 8 cation planes thick", "note": "Its cell has 26 Å², with an electrode strained by up to 5%.", "r²SCAN+rVV10": -0.087}, {"member": "(111), 6 cation planes thick", "note": "Its cell has 45 Å², with an electrode strained by up to 3%.", "r²SCAN+rVV10": -0.025}]}, {"quantity": "the field along the polarisation, in MV/cm", "methods_and_checks": ["Each is a shorted, periodic stack at 0 K, relaxed in r²SCAN+rVV10 in VASP from one domain, with interfaces that the learned potential PET-MAD proposed. The other methods are single points on that structure. The electrodes are strained onto the film, by amounts and in cells that can differ between members. An alloy is one ordered arrangement. A stack with an electrode of pure Fe, Co or Ni has collinear spin, and any other has no spin, even if it's magnetic. A barrier is the distance from the Fermi level to the film's band edge, extrapolated to its outermost cations along the straight line of the electrostatic potential at its middle's atoms, whose slope is the field. In a polar (001) fluorite that line is fitted with a tail from each face, which falls to 31% a plane, so its field is the one that the middle would have without the faces' distortions. A cubic electrode on a perovskite starts from one registry in both polarities, and otherwise each polarity has its own lowest interfaces. A change in their bonding can outweigh the imperfect screening, and reverse the sign. The barriers' changes on switching also miss our mark. Eight are a mean of 0.7 eV (130%) from measured ones, which is worse than guessing no change. SrRuO₃'s screening length on BaTiO₃ is 2.1 and 3.4 times two measured ones. An electrode twice as thick moved two stacks' changes by 0.05 eV (14 and 10%). Faces of nearly the same energy can have very different barriers, and the search can miss a lower one. Between HfO₂, Hf₀.₅Zr₀.₅O₂ and ZrO₂ on one electrode, beyond the usual shift between those films, 30% of the barriers differed by over 0.25 eV (14% of their mean), and the worst by 2.5 eV, which can reverse the change on switching. So such a difference may come from the face that was found, and not from the film or electrode."], "members": [{"member": "(001), 8 cation planes thick", "note": "Its cell has 26 Å², with an electrode strained by up to 5%.", "r²SCAN+rVV10": 7.72, "PBEsol": 7.23, "LDA": 7.02, "RPBE": 7.31, "TASK": 8.26}, {"member": "(111), 6 cation planes thick", "note": "Its cell has 45 Å², with an electrode strained by up to 3%.", "r²SCAN+rVV10": 1.32, "PBEsol": 1.21, "LDA": 1.16, "RPBE": 1.26}], "agreement": {"margin": 0.3, "all methods": {"on_each_member's_sign": {"agree": 2, "disagree": 0}, "on_each_pair's_order": {"agree": 1, "disagree": 0}}, "PBEsol against r²SCAN+rVV10": {"on_each_member's_sign": {"agree": 2, "disagree": 0}, "on_each_pair's_order": {"agree": 1, "disagree": 0}, "mean_difference": -0.3, "mean_absolute_difference_as_percent_of_the_mean_size": 6.6, "mean_absolute_difference_in_changes_between_members_as_percent_of_their_mean_size": 5.9}, "LDA against r²SCAN+rVV10": {"on_each_member's_sign": {"agree": 2, "disagree": 0}, "on_each_pair's_order": {"agree": 1, "disagree": 0}, "mean_difference": -0.43, "mean_absolute_difference_as_percent_of_the_mean_size": 9.5, "mean_absolute_difference_in_changes_between_members_as_percent_of_their_mean_size": 8.4}, "RPBE against r²SCAN+rVV10": {"on_each_member's_sign": {"agree": 2, "disagree": 0}, "on_each_pair's_order": {"agree": 1, "disagree": 0}, "mean_difference": -0.235, "mean_absolute_difference_as_percent_of_the_mean_size": 5.2, "mean_absolute_difference_in_changes_between_members_as_percent_of_their_mean_size": 5.5}}}]}